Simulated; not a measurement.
{"formula": "ScMg5", "space_group": "Cmmm", "property": "orbital make-up of the electronic states", "method": {"name": "r²SCAN, with Löwdin's projections of the states", "program": "our DFT code", "known_error": "In our tests on 61 crystals, our DFT code and VASP agreed within 0.05 eV on a centre and 1 point on a share nine times in ten, but another choice of orbitals often changes a share by 10 to 60% of itself, and typically moves a centre by 0.1 eV, or by 0.3 for an early metal's d and 0.7 for a metal's p."}, "notes": ["Our DFT code projects the states on free atoms' orbitals, made orthogonal by Löwdin's method, and our own script averages over energy, so counts and shares are approximate.", "A shell's centre is the mean energy of the middle 80% of its filled states, over all its element's atoms, and its marks are the means around their 10% and 90% points. Its count includes its share of the bonds, so a formally empty shell has one too.", "Energies are from the Fermi level, and states are counted down to −17 eV. A shell may have gaps between its marks, so its centre is a mean and needn't be a level. Weight in a distant band can pull a mark far out, and the centre too.", "Densities of states are of both spins, and are converged to about 5%, except beside narrow peaks and in dips. Those at the Fermi level are averaged over about 0.1 eV, so beside a steep edge they take in its tail.", "The d shell of Sc is wide enough to take in part of the neighbours' states, so its weight in the filled states and at the Fermi level can be too high."], "caution": "Some of these results are doubtful; see the notes after them.", "structure": {"cell": {"a": 4.444, "b": 13.188, "c": 4.672}, "sites": [["Sc", "2a", 0, 0, 0], ["Mg", "2c", 0.5, 0, 0.5], ["Mg", "4i", 0, 0.3292, 0], ["Mg", "4j", 0, 0.1644, 0.5]], "relaxed_in": "r²SCAN", "starting_structure": "a calculated one from the Alexandria database"}, "values": {"filled_shells": {"Sc 3d": {"electrons_per_atom": 2.3, "centre_eV": -0.95, "lower_mark_eV": -2.7, "upper_mark_eV": -0.1}}, "states_at_the_fermi_level_per_eV_per_atom": 0.58, "mean_states_per_eV_per_atom_in_ranges_from_the_fermi_level": {"−1.5 to 0 eV": 0.54, "−0.3 to 0 eV": 0.59, "0 to 0.3 eV": 0.58, "0 to 1.5 eV": 0.58}, "shares_at_the_fermi_level_percent": {"Sc 3d": 51, "the rest": 49}, "states_at_the_fermi_level_per_eV_per_atom_of_its_element": {"Sc 3d": 1.77}}, "ground_state": {"method": "r²SCAN", "program": "our DFT code", "energy_above_hull_meV_per_atom": 9, "magnetic_order": "none"}, "notes_on_the_results": {"notes": ["Within 1.5 eV of the Fermi level the density of states, per eV and atom and averaged over about 0.1 eV, is highest (0.77) at +0.65 eV. Within 1.5 eV of the Fermi level it is lowest (0.40) at +1.05 eV.", "The rest of the states lies in shells that aren't named, such as most elements' outer s, or in no orbital, as between the atoms. At the Fermi level it is so large that the named shells are a poor description. Most metals' empty p shells aren't projected on, so their neighbours' counts and shares take in part of that weight."]}, "run_times": {"this_property": ["Our DFT code, r²SCAN single point with density of states (6 atoms, 648 k-points, 3,584-point k-mesh for the density of states): 15 s on 16 vCPUs (AMD EPYC)."]}}